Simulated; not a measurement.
{"formula": "La2Pd5Pt5", "space_group": "Pmmm", "property": "relaxed structure and formation energy", "method": {"name": "r²SCAN", "program": "our DFT code", "known_error": "On alloys and other crystals with few anions or none in our tests, it missed measured formation enthalpies by 0.05 eV per atom and volumes by 1.5% on average. Its competing phases and elements may have used any of our builds. Put on one zero, their energies agreed within 0.13 meV per atom in nine of ten, but about one magnetic run in fifty ended in another state."}, "notes": ["A learned potential took the relaxation's first steps, and DFT finished it. No distortion of lower symmetry was looked for, except any that an order of spins or orbitals brings, so the crystal may be unstable against one.", "The values with spin–orbit coupling rest on a further run, with no atom moved. All the others leave it out. In our tests on six compounds, our DFT code and VASP differed by 0.01 eV per atom on average in the coupling's effect on the formation energy.", "The hull is built from a list of measured and predicted phases of these elements, in the same method. Most of those were relaxed by a learned potential and then loosely by DFT, which in a few left the potential's cell as it was.", "In our tests the cohesive energies of 22 transition metals missed by 0.4 eV per atom on average, and a compound carries its elements' errors in proportion.", "The states at the Fermi level are averaged over about 0.1 eV.", "A label such as La1 counts that element's sites, in the structure's order.", "The formation energy is relative to double hcp La, fcc Pd (ferromagnetic in r²SCAN, unlike the real metal; the moments lower that metal by about 10 meV per Pd atom) and fcc Pt.", "Our list of phases has no other structure of this formula, so none was compared."], "structure": {"cell": {"a": 4.453, "b": 5.36, "c": 9.294}, "sites": [["La", "1a", 0, 0, 0], ["La", "1g", 0, 0.5, 0.5], ["Pd", "1d", 0.5, 0, 0.5], ["Pd", "2q", 0, 0, 0.3312], ["Pd", "2r", 0, 0.5, 0.1671], ["Pt", "1f", 0.5, 0.5, 0], ["Pt", "4v", 0.5, 0.2491, 0.2492]], "relaxed_in": "r²SCAN", "before_relaxation": {"source": "a calculated one from the Alexandria database", "space_group": "Pmmm", "cell": {"a": 4.489, "b": 5.418, "c": 9.328}, "sites": [["La", "1a", 0, 0, 0], ["La", "1g", 0, 0.5, 0.5], ["Pd", "1d", 0.5, 0, 0.5], ["Pd", "2q", 0, 0, 0.3318], ["Pd", "2r", 0, 0.5, 0.1669], ["Pt", "1f", 0.5, 0.5, 0], ["Pt", "4v", 0.5, 0.2489, 0.2489]]}}, "values": {"formation_energy_eV_per_atom": -0.746, "energy_above_hull_meV_per_atom": 0, "cohesive_energy_eV_per_atom": 5.48, "band_gap_eV": 0.0, "states_at_fermi_level_per_eV_per_atom": 0.74, "unenhanced_sommerfeld_coefficient_mJ_per_K2_per_mol_of_atoms": 1.75, "density_g_per_cm3": 13.36, "volume_Å3_per_atom": 18.49, "magnetic_order": "none", "formation_energy_with_spin_orbit_eV_per_atom": -0.735, "band_gap_with_spin_orbit_eV": 0.0, "states_at_fermi_level_with_spin_orbit_per_eV_per_atom": 0.72, "dimensions_of_bonding": 3, "is_polar": false, "nearest_neighbours_Å": {"Pt–Pt": 2.67, "Pd–Pt": 2.69, "La–Pd": 3.08}, "neighbours": {"La1": "6 Pd (2 at 3.08 and 4 at 3.10 Å) and 12 Pt at 3.48 Å", "La2": "10 Pd (2 at 3.09, 4 at 3.11 and 4 at 3.48 Å) and 8 Pt at 3.49 Å", "Pd1": "4 Pt at 2.69 Å, 4 Pd at 2.72 Å and 4 La at 3.48 Å [icosahedron]", "Pd2": "4 Pt at 2.71 Å, 5 Pd (2 at 2.72, 2 at 3.08 and 1 at 3.14 Å) and 3 La (1 at 3.08 and 2 at 3.11 Å)", "Pd3": "6 Pt at 2.71 Å, 3 Pd (2 at 3.08 and 1 at 3.11 Å) and 3 La (1 at 3.09 and 2 at 3.10 Å)", "Pt1": "4 Pt at 2.68 Å, 4 Pd at 2.71 Å and 4 La at 3.48 Å [icosahedron]", "Pt2": "3 Pt (1 at 2.67, 1 at 2.68 and 1 at 2.69 Å), 5 Pd (1 at 2.69 and 4 at 2.71 Å) and 4 La (2 at 3.48 and 2 at 3.49 Å) [icosahedron]"}, "lowest_mixture_of_other_formulas": [{"formula": "LaPd2Pt3", "space_group": "P6/mmm", "share_of_atoms": 0.75, "formation_energy_eV_per_atom": -0.776, "structure_is_from": "OQMD"}, {"formula": "LaPd4Pt", "space_group": "Cmmm", "share_of_atoms": 0.25, "formation_energy_eV_per_atom": -0.656, "structure_is_by_analogy": true}], "energy_above_that_mixture_meV_per_atom": 0}, "notes_on_the_results": {"notes": ["The relaxed crystal is itself among the listed phases, one from Alexandria.", "No lower state came from starting with parallel or opposed spins."]}, "run_times": {"relaxation_and_ground_state": ["The learned potential PET-MAD, first guess at the structure, which DFT may not use (12 atoms): 13 s on 4 vCPUs (AMD EPYC).", "Our DFT code, r²SCAN single point, 10 runs (12 atoms): from 14 s (144 k-points, light settings) to 42 s (144 k-points, spin-polarised, light settings) on 4 vCPUs (AMD EPYC), summing to 4.3 min.", "Our DFT code, r²SCAN single point, 3 runs (24 atoms, spin-polarised, light settings): from 19 s (72 k-points) to 24 s (80 k-points) on 16 vCPUs (AMD EPYC), summing to 63 s.", "Our DFT code, r²SCAN relaxation, 2 runs (12 atoms, 4 steps): 9 s (180 k-points) and 15 s (392 k-points) on 16 vCPUs (AMD EPYC).", "Our DFT code, r²SCAN single point with band energies (12 atoms, 210 k-points, bands at 195 k-points): 21 s on 16 vCPUs (AMD EPYC).", "Our DFT code, r²SCAN single point with density of states (12 atoms, 108 k-points, 864-point k-mesh for the density of states): 29 s on 16 vCPUs (Intel Xeon).", "Our DFT code, r²SCAN+SOC single point with density of states (12 atoms, 108 k-points, 864-point k-mesh for the density of states): 37 s on 16 vCPUs (AMD EPYC).", "Together these used 65 vCPU-minutes."]}}